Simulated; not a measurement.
{"formula": "Ag2WO4", "space_group": "Fd-3m", "property": "the gap and the moments in HISS, a hybrid with two range separations", "method": {"name": "a middle-range hybrid, starting from the crystal as relaxed in r²SCAN", "program": "dft", "run_in": "HISS", "in_general": "HISS has exact exchange only at middle range (Lucero et al., 2012). Spin–orbit coupling and zero-point motion are left out. Allowing for those, in our tests it usually beat HSE06 in main-group semiconductors above 1.5 eV (tetrahedral ones mostly within 0.3), copper and silver halides, and wide-gap ionic crystals, though there it stays too narrow. Narrower gaps were too wide, and transition-metal oxides' by up to 3 eV. The DFT code gives the levels and the moments, and our own scripts find the band edges among them.", "caveats": ["The authors of HISS fitted its three parameters partly to the band gaps of a small set of solids, and this crystal may have been among them."]}, "notes": ["The DFT code calculated the crystal as relaxed in r²SCAN, with no atom moved, in HISS, which has exact exchange only at middle range, on PBE: at most 36%, where two electrons are 0.8 Å apart, and none where they meet or are far apart."], "values": {"band_gap_by_HISS_in_eV": 4.13, "excess_of_the_least_direct_gap_over_the_band_gap_by_HISS_in_eV": 0}, "structure": {"origin_choice": 2, "cell": {"a": 9.345}, "sites": [["Ag", "16c", 0, 0, 0], ["W", "8b", 0.375, 0.375, 0.375], ["O", "32e", 0.2646, 0.2646, 0.2646]], "relaxed_in": "r²SCAN", "starting_structure": "a calculated one from the Open Quantum Materials Database"}, "notes_on_the_results": {"notes": ["Band gap (HISS): 4.13 eV, direct, at Γ. r²SCAN's own gap is 2.11 eV, and direct."]}, "run_times": {"this_calculation": ["HISS single point (14 atoms, 4×4×4 k-mesh): 20 s on 16 vCPUs (AMD EPYC)."]}}